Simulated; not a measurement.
{"formula": "Ba2NiMoO6", "space_group": "Fm-3m", "property": "refractive index and optical absorption", "method": {"name": "r²SCAN+U by independent particles, moved to HSE06's gap, without excitons, local fields, phonons or spin–orbit coupling", "program": "dft", "known_error": "We have no test on magnets, and in our tests on 54 other crystals with direct gaps over 1.2 eV, it missed the refractive index measured below the gap by 3% on average."}, "notes": ["In a magnet one shift for all transitions is crude, and those within an ion's own shell, which colour many such crystals, are missing. Its magnetic order, with its orbitals, has less symmetry than the given structure, and so adds to any difference between polarisations. Domains, or warmth, would average that part out.", "The onsets share the error of HSE06's gap. In our tests on 44 magnetic insulators of 3d metals, HSE06 missed the measured gap, mostly an edge of absorption, by 0.7 eV on average, and was usually too wide.", "The remaining notes are on the crystal's structure and ground state.", "In our tests on oxides of divalent Mn or Ni, the gap in r²SCAN with a U was mostly too narrow, by up to 1.8 eV.", "r²SCAN+U can choose the wrong magnetic order, or give one to a crystal that really has none."], "values": {"refractive_index_at_long_wavelengths": 2.28, "electronic_permittivity": 5.2, "refractive_index_at_589_nm": 2.38, "abbe_number": 17, "onset_of_direct_absorption_at_1_per_μm_eV": 3.88, "onset_above_band_gap_eV": 0.23, "onset_of_direct_absorption_at_10_per_μm_eV": 4.07, "direct_absorption_at_589_nm_per_μm": 0, "efficiency_of_an_ideal_solar_cell_0.5_μm_thick_by_direct_absorption_percent": 0.1}, "structure": {"cell": {"a": 8.068}, "sites": [["Ba", "8c", 0.25, 0.25, 0.25], ["Ni", "4a", 0, 0, 0], ["Mo", "4b", 0.5, 0.5, 0.5], ["O", "24e", 0.2613, 0, 0]], "relaxed_in": "r²SCAN+U (U = 2.4 eV on Ni and 2.7 eV on Mo)", "starting_structure": "a measured one from the Crystallography Open Database"}, "ground_state": {"method": "r²SCAN+U", "program": "dft", "energy_above_hull_meV_per_atom": 0, "magnetic_order": "antiferromagnetic"}, "notes_on_the_results": {"notes": ["Every transition is moved up by 0.94 eV, which makes the least direct gap 3.77 eV, as in HSE06. The band gap in HSE06 is 3.65 eV, and without phonons nothing is absorbed between the two.", "The transition across r²SCAN+U's least direct gap is forbidden or nearly so: its Kane energy 2|p|²/m is under 0.01 eV. The first transition at that point whose mean Kane energy is 1 eV or more lies 0.78 eV higher.", "The polarisations' onsets lie close together: their spread, from where one reaches 1 per μm to where all do, is 0.01 eV.", "Up to 11 eV, the mean ε₂, smoothed, has peaks of 13 at 5.2 eV, 1.7 at 7.2 eV and 5.5 at 9.9 eV."]}, "run_times": {"this_property": ["HSE06 single point (20 atoms, 32 k-points, spin-polarised): 63 s on 16 vCPUs (AMD EPYC).", "r²SCAN+U single point with independent-particle optics, 2 runs (20 atoms, 256 k-points, spin-polarised): 40 s (1 k-point for the optics, 71 empty bands) and 10 min (98 empty bands) on 16 vCPUs (AMD EPYC).", "Together these used 3.2 vCPU-hours."]}}